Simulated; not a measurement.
{"step": "MoF3* → MoF2* + F*", "face": "Mo₃Si(110)", "about": "Part of a network of reactions for the thermal atomic layer deposition of Mo3Si on itself. The slab was cut from the crystal at rev-vdW-DF2's lattice (a = 4.891 Å), and is 6.7 Å thick, with its lowest 44% of atoms held and Si outermost. In rev-vdW-DF2 it had the lowest surface energy of 15 endings of 5 low-index faces that aren't polar, each in its smallest cell, at chemical potentials midway between those of the film's equilibria with its two neighbouring solids. In rev-vdW-DF2's tests of this slab with Cl, CO and an adatom, a finer k-mesh than the energies' moved an energy of adsorption by up to 0.008 eV (0.5%), a wider cell (where the site was the same) by 0.005 eV (0.3%), and more held layers by 0.05 eV (3.1%), where the percentages are of those energies' mean size.", "method": "Plane-wave PAW DFT in our DFT code. rev-vdW-DF2 made the structures and vibrations, from starts that learned potentials proposed, and r²SCAN+rVV10, optB88-vdW and RPBE are single points on those structures. optB88-vdW is close kin to rev-vdW-DF2, so their agreement shows little, and RPBE has no dispersion, so it binds large fragments too weakly. A star marks what is adsorbed. Each fragment is alone in its cell on a clean face, where a film that grows is crowded and rough. Energies are electronic, with no zero-point energy unless they say so. The slab is Mo48Si24, with its lowest 32 atoms held, in a cell of 1.35 nm² by 22.5 Å, with a dipole correction. Its k-mesh is 2×2 shifted for structures and 3×3 shifted for energies, which are extrapolated from a Gaussian smearing of 0.2 eV. Each energy had a search for lower electronic states. rev-vdW-DF2's also tested for a magnet, and the other methods have spin only where it found one. Wavenumbers are with the slab held still, so by the reduced mass the stretch of a bond to one of its atoms is too low, by up to about half where that atom is much the lighter. Reactants and products are each at their lowest found, and apart, from runs that aren't among those timed here. Atoms count as bonded within 1.22 times the sum of their covalent radii plus 0.1 Å, and hollows of different stacking aren't told apart.", "search": "The learned potential PET-MAD began 18 scans and 40 guesses with the bonds half made, and refined the lowest, which it also tried at 24 other places. Another learned potential climbed from 32 copies of the lowest tops. DFT tried 3 of the lowest paths, and a lower one may exist. Moves between sites and conformers are taken to be faster than the step. One calculator jumped between all these structures, which is the likely cause of any warning on its trajectory's energy.", "known_errors": ["Against 15 barriers of small molecules on Ru, Rh, Ir and NiAl, derived from measurements (three are those of functionals that match molecular beams, one of them RPBE), the mean absolute error was 0.41 eV (46% of the mean size) in rev-vdW-DF2, 0.50 (55%) in r²SCAN+rVV10, 0.35 (39%) in optB88-vdW and 0.16 (18%) in RPBE. On average rev-vdW-DF2 put the 7 from the gas 0.56 eV (77%) too low, the 5 splittings on the surface 0.29 eV (31%) too low and the 3 recombinations 0.28 eV (22%) too high. In rev-vdW-DF2, 29 differences between them of over 0.2 eV (0.87 on average) were 58% off, and 86% had the right sign. So rev-vdW-DF2 missed our pass mark (0.2 eV and 25%, with differences under 50% off and 85% right in sign). RPBE met it. Trends between faces are barely tested. No measured case had a halogen, a precursor or a large ligand, or was on Mo or a silicide.", "In all 26 whole reactions that were checked against tabulated enthalpies (of metal halides, carbonyls and RuO₄), all four methods put the way from the gaseous precursor to the film too far uphill, by a mean 1.6 to 1.9 eV a molecule (47% to 57% of the mean size). Their spread doesn't show this error, and how it's shared among the steps is unknown.", "A random 162 steps were searched again on PET-MAD alone, about three times as hard and from another seed. In rev-vdW-DF2 its top was over 0.1 eV lower (about 14% of a typical barrier) in 24, and that much higher in 11. Only 10 of the lower ones were converged saddles that lead to the products, and those were at most 0.5 eV lower.", "As a test of the program alone, VASP made r²SCAN+rVV10 single points on the same structures for 1099 steps of smaller fragments without spin. Its barriers differed from our DFT code's by a mean 0.004 eV (0.6% of their mean size), and by at most 0.03."], "outcome": "The top is a saddle that was converged on DFT's forces, with a negative curvature along its mode. DFT relaxations from its two sides gave the structures before and after it. Those could stop at 0.05 eV/Å, so either may be a shelf and no true minimum.", "top_above_the_reactants_eV": {"rev-vdW-DF2": 0.08, "r²SCAN+rVV10": 0.09, "optB88-vdW": 0.1, "RPBE": 0.0, "range": "0.10 eV, of values near zero (0.02 eV without RPBE)"}, "reaction_energy_eV": {"rev-vdW-DF2": -0.08, "r²SCAN+rVV10": 0.05, "optB88-vdW": -0.08, "RPBE": -0.26, "range": "0.31 eV, 264% of their mean size (0.13 eV without RPBE)", "signs": "differ"}, "rates": {"about": "By transition-state theory, at kT/h over the highest in free energy of the top and the two sides, with no tunnelling, diffusion or count of equivalent paths. Where two fragments meet, a constant is per site, and is to be multiplied by both coverages. The adsorbate's atoms vibrate harmonically on a rigid slab, with imaginary modes and those under 50 cm⁻¹ raised to that, which understates the entropy of what is loosely bound.", "°C": [200, 300, 400], "forward": {"rev-vdW-DF2_zero_point_change_to_the_top_eV": -0.02, "rev-vdW-DF2_prefactor_over_the_top_at_300_°C_per_s": "2.3e+13", "log10_rate_constant_per_s": {"rev-vdW-DF2": [12.7, 12.9, 13.0], "r²SCAN+rVV10": [12.6, 12.8, 12.9], "optB88-vdW": [12.5, 12.7, 12.8], "RPBE": [13.0, 13.1, 13.1], "range": [0.5, 0.4, 0.3], "range_without_RPBE": [0.2, 0.2, 0.2]}}, "backward": {"rev-vdW-DF2_zero_point_change_to_the_top_eV": -0.01, "rev-vdW-DF2_prefactor_over_the_top_at_300_°C_per_s": "2.2e+12", "log10_rate_constant_per_s": {"rev-vdW-DF2": [10.7, 11.0, 11.2], "r²SCAN+rVV10": [12.0, 12.0, 12.1], "optB88-vdW": [10.6, 10.9, 11.1], "RPBE": [9.0, 9.6, 10.0], "range": [3.0, 2.4, 2.1], "range_without_RPBE": [1.4, 1.1, 1.0]}}}, "in_rev-vdW-DF2": {"apart": {"MoF3*": "Mo to 3 Mo and 3 Si; F to 1 Si (×2)", "MoF2*": "Mo to 3 Mo and 3 Si", "F*": "F to 1 Si"}, "along_the_path": {"before": {"eV_against_the_top_on_the_structures_mesh": -0.07, "parting_Mo1–F4_Å": 2.25, "bonded": "Mo to 3 Mo and 3 Si; F to 1 Si (×2)"}, "top": {"eV_against_the_top_on_the_structures_mesh": 0.0, "parting_Mo1–F4_Å": 2.54, "bonded": "Mo to 3 Mo and 3 Si; F to 1 Si (×2)"}, "after": {"eV_against_the_top_on_the_structures_mesh": -0.17, "parting_Mo1–F4_Å": 3.59, "bonded": "Mo to 3 Mo and 3 Si; F to 1 Si; F to 1 Mo and 1 Si"}}, "at_the_top": {"bonds_to_the_slab_Å": {"Mo1–Mo(s)": [2.48, 2.86, 2.86], "Mo1–Si(s)": [2.51, 2.85, 2.86], "F3–Si(s)": [1.69], "F4–Si(s)": [1.68]}, "own_bonds_Å": {"Mo1–F2": 1.88, "Mo1–F3": 2.51, "Mo1–F4": 2.54}, "bader_charge_e": -1.42, "bader_charges_e": {"Mo1": 0.9, "F2": -0.6, "F3": -0.86, "F4": -0.86}, "work_function_eV": {"clean": 4.7, "with_it": 5.35}, "d_band_centre_of_the_bonded_atoms_when_clean_eV": -0.36, "largest_move_of_a_slab_atom_Å": 0.15, "wavenumbers_cm-1": "80i 19i 69 96 127 133 164 183 184 521 528 613", "structure_Å": "Mo1 0.00 0.00 0.98; F2 0.13 0.15 2.85; F3 -2.24 0.86 1.71; F4 1.58 -1.86 1.71; Mo(s) -0.68 1.20 -1.53; Mo(s) 1.36 -0.25 -1.53; Mo(s) -1.10 -1.57 -0.60; Si(s) 1.35 1.91 0.07; Si(s) -2.68 0.47 0.13; Si(s) 1.34 -2.38 0.13"}}, "notes": ["Past the top further bonds part, to give MoF* + 2 F*, so the path doesn't end at the equation's products, and any backward rate follows only from detailed balance."], "run_times": ["a search for a fragment's poses with the learned potential PET-MAD (76 atoms): 522 s on 16 vCPUs (AMD EPYC).", "a search for a step's saddles with the learned potential PET-MAD (76 atoms): 965 s on 16 vCPUs (AMD EPYC).", "rev-vdW-DF2 search for a saddle and its ends in our DFT code, with the learned potential PET-MAD choosing the steps (76 atoms): 887 s on 16 vCPUs (AMD EPYC).", "rev-vdW-DF2 relaxation of a slab in our DFT code (72 atoms): 31 s on 16 vCPUs (AMD EPYC).", "rev-vdW-DF2 single point on a slab in our DFT code, with a search for lower electronic states, 3 runs (72 to 76 atoms): 19 to 390 s each on 16 vCPUs (AMD EPYC).", "r²SCAN+rVV10 single point on a slab in our DFT code, with a search for lower electronic states, 2 runs (72 to 76 atoms): 95 to 185 s each on 16 vCPUs (AMD EPYC).", "optB88-vdW single point on a slab in our DFT code, with a search for lower electronic states, 2 runs (72 to 76 atoms): 30 to 79 s each on 16 vCPUs (AMD EPYC).", "RPBE single point on a slab in our DFT code, with a search for lower electronic states, 2 runs (72 to 76 atoms): 39 to 54 s each on 16 vCPUs (AMD EPYC).", "searches for saddles and their ends with a learned potential, and not DFT (76 atoms): 21 s on one shared H100.", "rev-vdW-DF2 force constants of an adsorbate by finite differences in our DFT code (76 atoms): 424 s on 16 vCPUs (AMD EPYC)."]}